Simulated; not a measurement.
{"material": "amorphous SiO₂/largely crystalline HfO₂ with an oxide layer of 75% Al and 25% Pb", "family": "dipole layers between amorphous silica and largely crystalline hafnia", "design": {"dopant": "Pb", "codopant": "Al", "share": 75}, "added_cations_1e14_per_cm2": {"Al": 5.44, "Pb": 1.81}, "method": "Learned potentials made this structure. NEP89 quenched the two films, and PET-MAD relaxed them, and then, with every mass set to 25 u, melted the middle of the stack at 5000 K, held it at 3200 K for 4.5 ps, cooled it to 1400 K in 9 ps and then to 100 K, and relaxed it. r²SCAN at 500 eV (PAW, Γ point, dipole correction) then relaxed it for up to 12 steps, towards 0.12 eV/Å. Atoms tagged 0 stayed where the potentials put them, and those tagged 2 moved as one body. The undoped stacks' and crystalline oxides' values were calculated beforehand in the DFT code, with the same PAW files. A threshold shift is the vacuum step of a blank, which is the same stack with a layer of HfO₂, less this stack's.", "check_against_measurements": "This method missed its check: for six elements, differences between mean shifts were 0.32 V off, where 0.25 was allowed and predicting no change gives 0.44. That supports a large change's direction, and not its size. The other quantities are unchecked. Measured with Al alone, in other stacks: +40 mV for each 10¹⁴/cm² (Suarez-Segovia et al., IEEE Electron Device Letters), and +0.12 V for 0.56 nm of its oxide (Zheng et al., IEEE Transactions on Electron Devices, 2022). No measured shift was compared for Pb.", "limits": "There is no silicon channel, gate metal or fixed charge, and the layer was put at the interface by hand. The potentials have no explicit long-range electrostatics. PET-MAD's energies favour large dipoles more than r²SCAN's do, so it probably exaggerates differences between layers. The slab's free faces can set its gap. The melt's height is fixed by an assumed volume for each oxide, which the added thickness mostly repeats.", "note": "This is one small glass. Its step scatters from glass to glass by 0.6 to 1.2 V, depending on the layer, so only the mean of many is a prediction. A state's shares are as the DFT code divides it among the atoms, and another division would give other shares.", "zero_of_the_shifts": "The blank only adds HfO₂ to HfO₂, which should shift nothing, yet its vacuum step lies 0.26 ± 0.05 V from that of the stack with no layer, for an unknown cause. So the zero of these shifts is unsure by about that much, and those from the blank were mostly more negative than the measured ones. This layer's mean shift is negative from the blank and positive from the stack with no layer, so the calculation doesn't show which way it moves a threshold.", "threshold_shift_of_all_cells_V": {"mean": -0.208, "standard_error": 0.081, "cells": 128, "mean_from_the_stack_with_no_layer": 0.057}, "r2SCAN": {"vacuum_step_hafnia_less_silica_eV": -2.202, "slab_gap_eV": 3.78, "highest_filled_state_shares": {"O": 0.86, "Si": 0.02, "Hf": 0.0, "Al": 0.01, "Pb": 0.1}, "lowest_empty_state_shares": {"O": 0.4, "Si": 0.0, "Hf": 0.6, "Al": 0.0, "Pb": 0.0}, "threshold_shift_V": 0.557, "largest_force_left_eV_per_angstrom": 0.082, "dopants": {"Al": {"effective_coordination_number": 3.89, "oxygen_bond_angstrom": 1.766, "share_of_its_oxygens_on_Si": 0.28, "share_of_its_oxygens_on_Hf": 0.61}, "Pb": {"effective_coordination_number": 3.36, "oxygen_bond_angstrom": 2.333, "share_of_its_oxygens_on_Si": 0.25, "share_of_its_oxygens_on_Hf": 0.5}}, "Si_O_Si_bridges": 45, "oxygens_on_one_Si": 6, "O_O_bonds": 0}, "structure_from_the_learned_potentials": {"cell_angstrom": [10.5, 10.5, 29.0], "elements": "O O O O O O Si Si Si O O O Si O Si Si Si Si O O O O O Si O O O Si O O Si O O O Si O O O Si O O Si O O O O O Si Si O Si O O O O O Si O O Si O Si O Si Si Si O O Si O O O O Hf Hf O Hf Hf O O Hf O O O Hf O O O O O O O Hf O Hf O O O O O Hf Hf O O O Hf Hf Hf O Hf O Hf O O O Hf O Hf O O O O O Hf O O O O O Hf O O Hf O Hf O O O Hf O O Hf Hf O O O O Al Al O Al Pb Al O Pb Al O Al O O O O O", "tags": "1100110000001101000110000111010110110110110000010000101110000101010101111222211212222121212221212122212221121111211212122121111222121111111122121111111111111111111", "positions_angstrom": [[10.192, 5.601, 12.929], [3.499, 5.646, 11.063], [2.245, 6.961, 6.187], [9.739, 0.756, 5.4], [0.662, 1.403, 11.266], [7.04, 10.076, 10.446], [4.377, 3.445, 6.968], [8.325, 4.834, 6.749], [2.793, 5.748, 7.115], [3.972, 4.904, 6.336], [1.731, 2.239, 9.039], [9.006, 8.667, 5.728], [5.677, 9.633, 13.959], [8.62, 7.432, 17.478], [6.05, 4.673, 8.977], [7.84, 0.116, 11.785], [5.438, 9.182, 6.805], [8.047, 7.608, 6.525], [8.058, 1.578, 7.171], [2.959, 2.775, 11.257], [3.819, 8.104, 10.576], [2.16, 9.079, 7.938], [0.265, 2.458, 6.977], [9.608, 6.411, 8.76], [4.755, 3.789, 8.529], [6.877, 3.747, 9.994], [2.5, 6.78, 13.257], [0.506, 10.319, 11.359], [3.973, 8.956, 6.129], [8.313, 4.135, 12.017], [6.451, 1.424, 7.049], [7.773, 1.724, 11.617], [3.564, 1.79, 13.599], [10.213, 9.863, 7.608], [9.74, 4.886, 11.558], [0.437, 3.902, 10.947], [1.187, 9.284, 5.53], [5.588, 6.107, 9.593], [3.936, 2.959, 12.553], [9.506, 5.06, 7.861], [9.449, 5.955, 10.32], [3.655, 5.826, 12.7], [5.422, 9.258, 8.448], [1.712, 4.614, 7.587], [3.032, 2.526, 6.855], [6.487, 8.022, 6.398], [5.645, 2.652, 6.337], [4.05, 6.627, 9.901], [9.346, 2.083, 6.311], [3.34, 6.514, 8.428], [2.411, 8.58, 6.402], [6.914, 4.845, 7.596], [6.963, 10.198, 13.102], [8.411, 7.38, 8.134], [0.404, 9.488, 10.008], [9.44, 10.14, 11.966], [1.465, 2.655, 10.628], [0.404, 7.352, 8.531], [8.251, 6.157, 5.812], [1.647, 2.975, 7.609], [6.047, 0.08, 6.245], [3.616, 9.454, 11.477], [5.942, 1.275, 8.582], [7.084, 3.181, 11.486], [10.173, 9.781, 5.986], [5.71, 10.44, 9.536], [8.738, 3.546, 5.827], [4.397, 9.418, 12.919], [0.667, 8.96, 8.551], [5.585, 3.071, 12.206], [2.03, 9.803, 11.878], [4.413, 0.073, 10.546], [3.907, 4.029, 17.943], [2.155, 4.448, 22.067], [9.152, 4.442, 22.073], [0.403, 0.307, 21.776], [0.408, 7.032, 23.169], [7.581, 8.091, 19.388], [5.654, 9.391, 19.941], [7.406, 5.557, 21.788], [8.907, 0.305, 18.223], [7.406, 0.308, 21.782], [5.657, 5.888, 23.6], [0.387, 3.029, 21.584], [3.904, 1.779, 23.168], [9.146, 4.192, 19.882], [2.153, 0.639, 23.586], [3.81, 6.584, 17.861], [5.652, 3.076, 23.553], [9.099, 1.702, 19.688], [2.163, 8.332, 23.532], [3.922, 8.281, 21.58], [0.399, 1.78, 23.168], [1.889, 5.075, 16.158], [3.913, 7.034, 23.168], [7.426, 4.432, 17.898], [9.159, 8.329, 23.546], [0.523, 6.454, 18.048], [2.159, 5.892, 23.592], [2.147, 3.078, 23.534], [5.658, 9.694, 22.064], [0.517, 7.906, 19.517], [9.155, 0.634, 23.593], [3.908, 0.308, 21.774], [5.663, 8.33, 23.543], [7.365, 2.947, 19.447], [5.615, 0.202, 18.334], [5.658, 4.443, 22.076], [3.957, 9.348, 17.996], [3.906, 2.722, 19.478], [2.118, 4.098, 19.891], [5.465, 5.344, 17.917], [5.65, 0.634, 23.591], [0.216, 2.473, 15.369], [2.258, 6.849, 19.78], [7.402, 1.78, 23.175], [3.92, 1.327, 17.873], [9.154, 9.693, 22.066], [5.813, 5.588, 15.966], [9.161, 5.886, 23.597], [3.912, 3.029, 21.587], [2.146, 1.569, 19.649], [3.91, 5.556, 21.783], [2.258, 0.069, 18.218], [0.385, 1.176, 17.884], [5.65, 4.177, 19.856], [9.212, 9.466, 19.806], [9.146, 3.077, 23.551], [7.4, 3.027, 21.59], [2.156, 9.698, 22.06], [9.16, 6.825, 19.818], [0.404, 5.554, 21.782], [3.999, 7.955, 19.437], [5.653, 1.627, 19.764], [0.396, 2.679, 19.505], [5.923, 6.917, 19.175], [9.541, 5.021, 15.868], [0.651, 8.999, 17.783], [2.226, 5.346, 18.219], [2.153, 9.385, 19.899], [0.402, 8.279, 21.583], [7.41, 7.034, 23.175], [9.253, 5.509, 18.199], [7.412, 8.278, 21.585], [10.333, 7.574, 15.138], [9.547, 10.226, 16.248], [7.767, 6.038, 14.265], [6.138, 6.627, 14.494], [0.388, 0.932, 16.054], [0.32, 3.918, 17.9], [0.496, 4.007, 16.072], [7.468, 4.006, 15.28], [9.494, 6.2, 14.408], [3.494, 4.314, 13.295], [2.24, 7.257, 15.298], [3.504, 0.794, 14.954], [7.292, 9.549, 17.987], [9.846, 8.436, 16.568], [5.079, 0.124, 15.143], [5.136, 6.283, 13.136], [6.093, 8.322, 14.752], [2.101, 0.367, 15.929], [7.311, 1.557, 17.87]]}, "structure_after_r2SCAN": {"cell_angstrom": [10.5, 10.5, 29.0], "elements": "O O O O O O Si Si Si O O O Si O Si Si Si Si O O O O O Si O O O Si O O Si O O O Si O O O Si O O Si O O O O O Si Si O Si O O O O O Si O O Si O Si O Si Si Si O O Si O O O O Hf Hf O Hf Hf O O Hf O O O Hf O O O O O O O Hf O Hf O O O O O Hf Hf O O O Hf Hf Hf O Hf O Hf O O O Hf O Hf O O O O O Hf O O O O O Hf O O Hf O Hf O O O Hf O O Hf Hf O O O O Al Al O Al Pb Al O Pb Al O Al O O O O O", "tags": "1100110000001101000110000111010110110110110000010000101110000101010101111222211212222121212221212122212221121111211212122121111222121111111122121111111111111111111", "positions_angstrom": [[10.46, 5.528, 12.752], [3.485, 5.582, 10.884], [2.245, 6.961, 6.187], [9.739, 0.756, 5.4], [0.793, 1.406, 11.326], [7.098, 10.052, 10.39], [4.377, 3.445, 6.968], [8.325, 4.834, 6.749], [2.793, 5.748, 7.115], [3.972, 4.904, 6.336], [1.731, 2.239, 9.039], [9.006, 8.667, 5.728], [5.786, 9.69, 13.882], [8.782, 7.643, 16.784], [6.05, 4.673, 8.977], [7.926, 0.112, 11.7], [5.438, 9.182, 6.805], [8.047, 7.608, 6.525], [8.058, 1.578, 7.171], [3.069, 2.77, 11.269], [3.9, 8.103, 10.571], [2.16, 9.079, 7.938], [0.265, 2.458, 6.977], [9.608, 6.411, 8.76], [4.755, 3.789, 8.529], [6.985, 3.767, 9.912], [2.594, 6.929, 12.906], [0.594, 10.323, 11.357], [3.973, 8.956, 6.129], [8.472, 4.082, 11.945], [6.451, 1.424, 7.049], [7.845, 1.713, 11.497], [3.964, 1.958, 13.626], [10.213, 9.863, 7.608], [9.883, 4.839, 11.433], [0.539, 3.876, 10.804], [1.187, 9.284, 5.53], [5.634, 6.123, 9.572], [4.107, 3.071, 12.5], [9.506, 5.06, 7.861], [9.469, 5.951, 10.304], [3.729, 5.902, 12.471], [5.422, 9.258, 8.448], [1.712, 4.614, 7.587], [3.032, 2.526, 6.855], [6.487, 8.022, 6.398], [5.645, 2.652, 6.337], [4.096, 6.648, 9.842], [9.346, 2.083, 6.311], [3.34, 6.514, 8.428], [2.411, 8.58, 6.402], [6.914, 4.845, 7.596], [7.069, 10.232, 13.034], [8.411, 7.38, 8.134], [0.461, 9.526, 9.997], [9.515, 10.164, 11.934], [1.582, 2.634, 10.62], [0.404, 7.352, 8.531], [8.251, 6.157, 5.812], [1.647, 2.975, 7.609], [6.047, 0.08, 6.245], [3.683, 9.451, 11.472], [5.942, 1.275, 8.582], [7.211, 3.182, 11.376], [10.173, 9.781, 5.986], [5.742, 10.434, 9.52], [8.738, 3.546, 5.827], [4.468, 9.492, 12.918], [0.667, 8.96, 8.551], [5.747, 3.208, 12.128], [2.096, 9.772, 11.876], [4.469, 0.079, 10.549], [4.08, 4.225, 17.231], [2.352, 4.624, 21.317], [9.349, 4.617, 21.323], [0.6, 0.482, 21.026], [0.606, 7.207, 22.418], [7.758, 8.294, 18.646], [5.86, 9.582, 19.148], [7.603, 5.733, 21.038], [9.107, 0.526, 17.52], [7.603, 0.484, 21.032], [5.855, 6.063, 22.85], [0.585, 3.204, 20.834], [4.102, 1.954, 22.418], [9.391, 4.365, 19.152], [2.35, 0.814, 22.835], [4.037, 6.786, 17.136], [5.849, 3.252, 22.803], [9.278, 1.897, 18.992], [2.36, 8.507, 22.782], [4.119, 8.456, 20.83], [0.596, 1.955, 22.417], [2.066, 5.392, 15.486], [4.11, 7.209, 22.418], [7.63, 4.62, 17.257], [9.356, 8.504, 22.795], [0.704, 6.674, 17.359], [2.356, 6.067, 22.841], [2.344, 3.254, 22.784], [5.856, 9.869, 21.314], [0.672, 8.088, 18.808], [9.352, 0.809, 22.843], [4.105, 0.484, 21.024], [5.86, 8.505, 22.793], [7.557, 3.109, 18.694], [5.805, 0.338, 17.408], [5.855, 4.618, 21.326], [4.065, 9.582, 17.312], [4.078, 2.904, 18.722], [2.308, 4.281, 19.171], [5.658, 5.506, 17.261], [5.847, 0.809, 22.841], [0.438, 2.738, 14.664], [2.461, 7.051, 19.044], [7.599, 1.955, 22.425], [4.019, 1.573, 16.883], [9.351, 9.868, 21.316], [6.016, 5.55, 15.327], [9.358, 6.062, 22.847], [4.11, 3.205, 20.837], [2.363, 1.749, 18.891], [4.107, 5.731, 21.033], [2.323, 0.227, 17.527], [0.525, 1.437, 17.177], [5.823, 4.332, 19.137], [9.37, 9.666, 19.105], [9.343, 3.252, 22.801], [7.598, 3.202, 20.84], [2.354, 9.873, 21.31], [9.323, 7.022, 19.117], [0.602, 5.73, 21.032], [4.208, 8.147, 18.7], [5.78, 1.792, 18.844], [0.58, 2.899, 18.763], [6.116, 7.098, 18.485], [9.698, 5.264, 15.355], [0.693, 9.27, 17.126], [2.418, 5.561, 17.508], [2.283, 9.558, 19.19], [0.6, 8.454, 20.832], [7.608, 7.209, 22.425], [9.451, 5.698, 17.499], [7.609, 8.453, 20.835], [10.482, 7.867, 14.495], [9.694, 10.508, 15.513], [7.936, 6.289, 13.687], [6.289, 6.733, 14.016], [0.557, 1.185, 15.337], [0.574, 4.137, 17.177], [0.715, 4.291, 15.331], [7.721, 4.097, 14.609], [9.633, 6.444, 13.954], [3.642, 4.446, 13.19], [2.381, 7.68, 14.823], [3.834, 1.151, 15.096], [7.507, 9.759, 17.221], [9.921, 8.73, 15.874], [5.365, 0.216, 15.131], [5.222, 6.453, 12.71], [6.14, 8.333, 14.625], [2.196, 0.476, 15.368], [7.552, 1.78, 17.092]]}, "run_times": ["melt and quench of 2 cells with the learned potential PET-MAD, 64 runs (163 atoms): 2,264 to 5,360 s each on 4 vCPUs (AMD EPYC, Intel Xeon).", "r²SCAN relaxation, 128 runs (163 atoms): 98 to 851 s each on 16 vCPUs (AMD EPYC, Intel Xeon).", "HSE06 single point, 4 runs (163 atoms): 408 to 839 s each on 16 vCPUs (AMD EPYC, Intel Xeon)."]}